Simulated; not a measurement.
{"fragment": "IrF6", "formula": "IrF6", "covered_by": "C2H5*, 5 in the cell, or 4.8 a nm²", "face": "Ir(111)", "about": "Part of a network of reactions for the thermal atomic layer deposition of Ir on itself. The slab was cut from the crystal at rev-vdW-DF2's lattice (a = 3.859 Å), and is 11.1 Å thick, with its lowest 67% of atoms held. In rev-vdW-DF2's tests of this slab with Cl, CO and an adatom, a finer k-mesh than the energies' moved an energy of adsorption by up to 0.02 eV (1.0%), a wider cell (where the site was the same) by 0.05 eV (2.3%), and more held layers by 0.06 eV (2.9%), where the percentages are of those energies' mean size.", "method": "Plane-wave PAW DFT in our DFT code. rev-vdW-DF2 made the structures and vibrations, from starts that learned potentials proposed, and r²SCAN+rVV10, optB88-vdW and RPBE are single points on those structures. optB88-vdW is close kin to rev-vdW-DF2, so their agreement shows little. RPBE has no dispersion, so it binds large fragments too weakly, to the slab and to each other. A star marks what is adsorbed. Energies are electronic, with no zero-point energy unless they say so. PET-MAD ran with D3 dispersion. The slab is Ir96, with its lowest 64 atoms held, in a cell of 1.03 nm² by 30 Å, with a dipole correction. Its k-mesh is 2×2 shifted for structures and 3×3 shifted for energies, which are extrapolated from a Gaussian smearing of 0.2 eV. Each energy had a search for lower electronic states. rev-vdW-DF2's also tested for a magnet, and the other methods have spin only where it found one. In a bond or a structure the slab's atoms are marked (s) and the layer's (l), and z is from the slab's highest atom under the layer alone. Atoms count as bonded within 1.22 times the sum of their covalent radii plus 0.1 Å, and hollows of different stacking aren't told apart. Wavenumbers are with the slab held still, so by the reduced mass the stretch of a bond to one of its atoms is too low, by up to about half where that atom is much the lighter. The layer is held still too, so the stretch of a heavy atom's bond to one of its light atoms can be several times too low. The layer's copies are spectators, and whatever the equation names is added to them. Every structure has that same count, which stay whole on the slab but are arranged anew, and its energy is taken against the layer alone, as its own search arranged it, which needn't be the lowest way. What is added can squeeze the spectators into the rest of a small cell, which can cost more than on a wide face at this coverage. Only a metal atom that is added, bare or in a complex, may bond to spectators, and not if one of its ligands is their like. Any other bond to one counts as another species, and so as another step. Whether such a layer would form, or last at a process's temperature, isn't tested here.", "the_layer_alone_in_rev-vdW-DF2": {"copies_by_their_bonds": {"C to 1 Ir": 5}}, "known_errors": ["Against 9 binding energies of H, O and small molecules on Ru, Rh and Ir, derived from measurements, the mean absolute error was 0.33 eV (29% of the mean size) in rev-vdW-DF2, 0.49 (43%) in r²SCAN+rVV10, 0.33 (29%) in optB88-vdW and 0.29 (25%) in RPBE. In rev-vdW-DF2, all of them were too strong. RPBE's error is mostly that of NH₃ and two alkanes, which it binds too weakly or not at all. In rev-vdW-DF2, 7 differences between them of over 0.2 eV (0.61 on average) were 25% off, and 100% had the right sign. So rev-vdW-DF2 missed our pass mark (0.2 eV and 25%, with differences under 50% off and 85% right in sign). Trends between faces are barely tested. No measured case had a halogen, a precursor or a large ligand, or was on Mo or a compound.", "In all 26 whole reactions that were checked against tabulated enthalpies (of metal halides, carbonyls and RuO₄), all four methods put the way from the gaseous precursor to the film too far uphill, by a mean 1.6 to 1.9 eV a molecule (47% to 57% of the mean size). Their spread doesn't show this error, and how it's shared among the steps is unknown.", "That check is of clean faces. Among spectators only two values were checked, water's binding among O on Ru and CO's barrier to burning among O on Rh (with 0.44 of a layer, against the measured 0.5), and the mean absolute error was 0.18 eV (20% of the mean size) in rev-vdW-DF2, 0.33 (37%) in r²SCAN+rVV10, 0.18 (21%) in optB88-vdW and 0.27 (30%) in RPBE. These are too few for a pass.", "A lower arrangement may exist. A fragment that is no step's reactant has seldom had such a start.", "Of 161 random states and tops on covered faces, a search twice as long from another seed found one lower by over 0.1 eV for 29 (18%), by 1.12 eV at most, and only a higher one for 25. It found one for 1 of the 2 that had none.", "In 14 random cases with no spin in the narrower cells, VASP's r²SCAN+rVV10 gave the saddles' heights over their two ends within 0.008 eV of this program's on average (1.0% of their mean size), and 0.04 eV at worst."], "search": "The learned potential PET-MAD relaxed 56 starts, and then 48 changes to the lowest. The starts brought the free molecule down onto the layer or into a hole in it, or took its poses from the clean face, so a lower form may lie behind a barrier. One more had DFT's state on the clean face, held while the spectators settled. Another learned potential relaxed the lowest again. DFT relaxed 7 of the proposed structures.", "reaction": "IrF6(g) → IrF6*", "its_energy_eV": {"covered": {"rev-vdW-DF2": -2.38, "r²SCAN+rVV10": -3.18, "optB88-vdW": -2.5, "RPBE": -0.1, "range": "3.08 eV, 151% of their mean size (0.80 eV without RPBE)", "signs": "agree"}, "clean": {"rev-vdW-DF2": -2.34, "r²SCAN+rVV10": -2.91, "optB88-vdW": -2.52, "RPBE": -1.21}}, "rise_from_the_clean_face_eV": {"rev-vdW-DF2": -0.04, "r²SCAN+rVV10": -0.27, "optB88-vdW": 0.03, "RPBE": 1.12, "range": "1.39 eV, 381% of their mean size (0.30 eV without RPBE)", "signs": "differ, but only by RPBE's"}, "entrance": "PET-MAD pressed the molecule through the layer onto the slab and lifted it off in several ways, and DFT relaxed only the highest point of the lowest one or two, with the height of its centre held and springs that keep its bonds from stretching far, which can raise it. A point whose layer then moved by over 0.8 Å is passed over, so the easiest way in may be lower. It lay 5.6 Å from the slab, and at -1.10 eV against the free molecule in rev-vdW-DF2. So no clear barrier over the gas was seen, but the potential may hide one further in.", "in_rev-vdW-DF2": {"bonded": "F to 1 Ir (×3)", "bonded_on_the_clean_face": "F to 1 Ir (×3)", "bonds_to_the_slab_Å": {"F3–Ir(s)": [2.17], "F5–Ir(s)": [2.22], "F7–Ir(s)": [2.17]}, "own_bonds_Å": {"Ir1–F2": 1.92, "Ir1–F3": 1.99, "Ir1–F4": 1.91, "Ir1–F5": 2.03, "Ir1–F6": 1.91, "Ir1–F7": 2.01}, "bader_charge_e": -1.48, "bader_charges_e": {"Ir1": 2.01, "F2": -0.56, "F3": -0.61, "F4": -0.55, "F5": -0.61, "F6": -0.56, "F7": -0.6}, "work_function_eV": {"the_layer_alone": 4.57, "with_it": 6.17}, "moment_of_the_cell_μB": 0.82, "wavenumbers_cm-1": "49 68 87 94 127 157 188 195 212 234 240 243 277 308 316 409 439 473 562 575 603", "to_the_nearest_spectators_Å": ["F2–H(l) 1.99", "F6–H(l) 2.33", "F3–H(l) 2.38"], "structure_Å": "Ir1 0.00 0.00 3.25; F2 1.24 -0.87 4.43; F3 -0.10 -1.54 2.00; F4 0.09 1.49 4.44; F5 1.52 0.66 2.09; F6 -1.45 -0.74 4.26; F7 -1.34 0.87 2.03; Ir(s) 0.08 -1.50 -0.16; Ir(s) 1.47 0.87 -0.12; Ir(s) -1.28 0.89 -0.14; H(l) 2.38 -2.15 3.42; H(l) -3.22 -0.73 2.73; H(l) -2.36 -2.27 1.84"}, "run_times": ["a search for a fragment's layers with the learned potential PET-MAD (173 atoms): 4,921 s on 16 vCPUs (AMD EPYC).", "anneals by molecular dynamics, and relaxations with a learned potential, and not DFT (131 atoms): 108 s on one shared H100.", "relaxations with a learned potential, and not DFT, 2 runs (131 to 138 atoms): 2 s each on one shared H100.", "rev-vdW-DF2 relaxation of a slab in our DFT code, 11 runs (131 to 138 atoms): 89 to 2,436 s each on 16 vCPUs (AMD EPYC, Intel Xeon).", "rev-vdW-DF2 single point on a slab in our DFT code, with a search for lower electronic states, 5 runs (131 atoms): 80 to 1,113 s each on 16 vCPUs (AMD EPYC, Intel Xeon).", "a search for a fragment's poses with the learned potential PET-MAD (103 atoms): 430 s on 16 vCPUs (AMD EPYC).", "a search for a fragment's poses among spectators with the learned potential PET-MAD (138 atoms): 1,919 s on 16 vCPUs (AMD EPYC).", "a search for spectators' places around a held fragment with the learned potential PET-MAD (138 atoms): 345 s on 16 vCPUs (Intel Xeon).", "r²SCAN+rVV10 single point on a slab in our DFT code, with a search for lower electronic states, 2 runs (131 atoms): 588 to 881 s each on 16 vCPUs (Intel Xeon).", "optB88-vdW single point on a slab in our DFT code, with a search for lower electronic states, 2 runs (131 atoms): 111 to 158 s each on 16 vCPUs (AMD EPYC, Intel Xeon).", "RPBE single point on a slab in our DFT code, with a search for lower electronic states, 2 runs (131 atoms): 85 to 190 s each on 16 vCPUs (AMD EPYC, Intel Xeon).", "rev-vdW-DF2 single point on a slab in our DFT code, with a search for lower electronic states, 2 runs (138 atoms): 625 to 1,050 s each on 32 vCPUs (Intel Xeon).", "rev-vdW-DF2 force constants of an adsorbate by finite differences in our DFT code, 2 runs (138 atoms): 890 to 3,519 s each on 16 vCPUs (AMD EPYC, Intel Xeon).", "r²SCAN+rVV10 single point on a slab in our DFT code, with a search for lower electronic states, 2 runs (138 atoms): 870 to 1,299 s each on 32 vCPUs (AMD EPYC, Intel Xeon).", "optB88-vdW single point on a slab in our DFT code, with a search for lower electronic states, 2 runs (138 atoms): 232 to 667 s each on 32 vCPUs (AMD EPYC, Intel Xeon).", "RPBE single point on a slab in our DFT code, with a search for lower electronic states, 2 runs (138 atoms): 293 to 304 s each on 32 vCPUs (Intel Xeon).", "rev-vdW-DF2 relaxation with a molecule's height held in our DFT code, with the learned potential PET-MAD choosing the steps (138 atoms): 496 s on 16 vCPUs (AMD EPYC)."]}